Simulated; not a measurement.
{"formula": "TiCoAs", "space_group": "F-43m", "property": "refractive index and optical absorption", "method": {"name": "r²SCAN by independent particles, moved to HSE06's gap, without excitons, local fields, phonons or spin–orbit coupling", "program": "dft", "known_error": "In our tests on 54 crystals with direct gaps over 1.2 eV, it missed the refractive index measured below the gap by 3% on average, while Abbe numbers were about a quarter too high, and absorption near the edge was often only half the measured."}, "notes": ["The onsets share the error of HSE06's gap. In our tests on eight compounds of Cr, Fe, Co or Ni without moments, HSE06's gap was always wider than the measured one, by 0.5 to 2.3 eV, about as much as it lay above plain r²SCAN's.", "Coordinates of k are in the reciprocal axes of the conventional cell.", "The remaining notes are on the crystal's structure and ground state.", "The gap in r²SCAN is typically 20 to 30% too narrow, by our tests."], "caution": "Some of these results are doubtful; see the notes after them.", "structure": {"cell": {"a": 5.566}, "sites": [["Ti", "4a", 0, 0, 0], ["Co", "4c", 0.25, 0.25, 0.25], ["As", "4b", 0.5, 0.5, 0.5]], "relaxed_in": "r²SCAN", "starting_structure": "a calculated one from the Open Quantum Materials Database"}, "values": {"refractive_index_at_long_wavelengths": 3.99, "electronic_permittivity": 16.0, "refractive_index_at_589_nm": 4.84, "abbe_number": null, "onset_of_direct_absorption_at_1_per_μm_eV": 2.7, "onset_above_band_gap_eV": 0.95, "onset_of_direct_absorption_at_10_per_μm_eV": 2.71, "direct_absorption_at_589_nm_per_μm": 0, "efficiency_of_an_ideal_solar_cell_0.5_μm_thick_by_direct_absorption_percent": 5.2}, "ground_state": {"method": "r²SCAN", "program": "dft", "energy_above_hull_meV_per_atom": 0, "magnetic_order": "none"}, "notes_on_the_results": {"notes": ["Every transition is moved up by 0.49 eV, which makes the least direct gap 2.70 eV, as in HSE06. The band gap in HSE06 is 1.75 eV, and without phonons nothing is absorbed between the two.", "The transition across r²SCAN's least direct gap, at a point near k = (0.26, 0.13, 0.01), is weak: its Kane energy 2|p|²/m is 0.95 eV, as a mean over polarisations. The first transition at that point whose mean Kane energy is 1 eV or more lies 0.27 eV higher. But absorption is strong just above that gap, so the transition across the least direct gap doesn't describe the edge.", "Up to 10 eV, the mean ε₂, smoothed, has peaks of 44 at 3.0 eV, 11 at 6.6 eV, 7.8 at 8.2 eV and 7.2 at 9.7 eV.", "The index rises by 1.2949 from 656 to 486 nm, for an Abbe number of 3.0, which doesn't count, since the crystal absorbs at or near those wavelengths.", "Sunlight (AM1.5G) offers 21.0 mA/cm² above the band gap of 1.75 eV, of which a film 500 nm thick on a mirror, with no reflection at its front, absorbs 4.0 by direct transitions. With only the radiative loss of a perfect absorber with that gap, a film's efficiency would be 5.2%. With so indirect a gap a real film also absorbs with a phonon's help, as silicon does, and could be far more efficient."]}, "run_times": {"this_property": ["HSE06 single point with band energies (3 atoms, 7×7×7 k-mesh, bands at 7 k-points): 11 s on 16 vCPUs (AMD EPYC).", "r²SCAN single point with independent-particle optics, 2 runs (3 atoms, 7×7×7 k-mesh): 5 s (1 k-point for the optics, 16 empty bands) and 11 s (21 empty bands) on 4 vCPUs (AMD EPYC).", "Together these used 4.0 vCPU-minutes."]}}